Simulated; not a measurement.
{"formula": "Sr2YCu2NiO7", "space_group": "Ima2", "property": "a calculation that gave no result", "of": {"calculation": "magnetocrystalline anisotropy", "settings": {"functional": "r2SCAN", "self-consistent": false}}, "method": {"name": "magnetocrystalline anisotropy, for the crystal as relaxed in r²SCAN+U (U = 3 eV on Cu and 2.4 eV on Ni)", "program": "dft"}, "notes": ["The remaining notes are on the crystal's structure and ground state.", "In our tests on ten oxides and oxychlorides of divalent Cu, the gap in r²SCAN with a U missed measured ones by 0.4 eV on average, and was from 1.0 too narrow to 0.4 too wide.", "r²SCAN+U can choose the wrong magnetic order, or give one to a crystal that really has none.", "Where Cu is beyond divalent, the gap and the moments can be false: r²SCAN with a U gave both to LaCuO₃, whose films are paramagnetic metals (Wang et al., arXiv:2504.07369, 2025)."], "structure": {"cell": {"a": 22.707, "b": 5.466, "c": 5.394}, "sites": [["Sr", "8c", 0.1517, 0.0112, 0], ["Y", "4a", 0, 0, 0.0022], ["Cu", "8c", 0.0737, 0.5001, 0.0028], ["Ni", "4b", 0.25, 0.5687, 0.9579], ["O", "4b", 0.25, 0.6215, 0.6136], ["O", "8c", 0.0619, 0.2458, 0.2489], ["O", "8c", 0.065, 0.7467, 0.2564], ["O", "8c", 0.175, 0.0403, 0.5215]], "relaxed_in": "r²SCAN+U (U = 3 eV on Cu and 2.4 eV on Ni)", "starting_structure": "a calculated one from the Alexandria database"}, "ground_state": {"method": "r²SCAN+U", "program": "dft", "energy_above_hull_meV_per_atom": 44, "magnetic_order": "antiferromagnetic"}, "notes_on_the_results": {"notes": ["The anisotropy is not settled, since the spins' response to spin–orbit coupling comes out unstable. An unstable response may be the method's fault, or the calculated collinear order may be no minimum."]}, "run_times": {"this_calculation": ["r²SCAN single point with force-theorem magnetic anisotropy, stopped by an error, 3 runs (26 atoms, 25 k-points, spin-polarised): 88 s to 2.9 min each on 16 vCPUs (AMD EPYC), summing to 5.9 min."]}}